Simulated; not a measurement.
{"formula": "ThSi", "space_group": "Pnma", "property": "relaxed structure and ground state", "method": {"name": "MS2", "program": "VASP 6.6.1", "in_general": "The crystal is relaxed with density functional theory in VASP, a plane-wave PAW code, using MS2, a meta-GGA functional, with spin. DFT starts from a learned potential's guess (PET-MAD or PET-OMat) where that lies near the starting structure, and from the starting structure too where the guess goes far. A few collinear magnetic orders are tried wherever a moment survives, and the relaxation keeps the starting symmetry unless such an order lowers it. All this is at 0 K, for perfectly ordered crystals, without zero-point energy, spin–orbit coupling, a Hubbard U or long-range dispersion forces. VASP gives the energies, forces and stresses, and our own optimiser moves the atoms and the cell, with the stress corrected for the finite cutoff. In our tests, runs on one structure settled in states up to 0.17 eV per atom apart, and volumes were up to 8% too small."}, "notes": ["Thorium has no stable isotope, so this crystal is radioactive."], "values": {"volume_Å3_per_atom": 23.61, "density_g_per_cm3": 9.15, "formation_energy_eV_per_atom": -0.597, "band_gap_eV": 0.0, "magnetic_order": "none"}, "structure": {"cell": {"a": 7.969, "b": 4.056, "c": 5.843}, "sites": [["Th", "4c", 0.1813, 0.25, 0.1224], ["Si", "4c", 0.0368, 0.25, 0.6252]], "relaxed_in": "MS2", "starting_structure": "a measured one from the Crystallography Open Database", "before_relaxation": {"space_group": "Pnma", "cell": {"a": 7.88, "b": 4.15, "c": 5.89}, "sites": [["Th", "4c", 0.18, 0.25, 0.13], ["Si", "4c", 0.03, 0.25, 0.61]]}}, "measured": ["Measured at an unlisted temperature: a = 7.880 Å, b = 4.150 Å and c = 5.890 Å (Jacobson et al., Journal of the American Chemical Society 78, 4850, 1956; COD 4124657). The relaxed volume is 1.9% smaller. In the measured cell, the relaxed fractional coordinates put every atom within 0.11 Å of its measured place. One Si atom's 2 nearest Si in the measured crystal lie at a mean of 2.49 Å, and in the relaxed one the same atoms lie at a mean of 2.57 Å. Either the calculation or the measurement may be at fault, since published coordinates are often much less sure than the cell."], "notes_on_the_results": {"notes": ["Relaxed ThSi: space group Pnma, 8 atoms in the primitive cell, 23.61 Å³ per atom, 9.15 g/cm³", "Neighbours: Th has 7 Si at 3.03 to 3.18 Å and 6 Th (4 at 3.72 and 2 at 3.81 Å). Si has 2 Si at 2.57 Å (104° apart) and 7 Th at 3.03 to 3.18 Å.", "Formation energy: −0.597 eV per atom, from fcc Th (space group Fm-3m) and Si (space group Fd-3m).", "Magnetism: no moments. No lower state came from starting with parallel spins.", "Band gap (MS2): none, so it is a metal. The density of states at the Fermi level, averaged over about 0.1 eV, is 0.63 per eV per atom."]}, "run_times": {"this_calculation": ["VASP, MS2 single point, 4 runs (8 atoms): from 80 s (120 k-points, light settings) to 3.2 min (120 k-points, spin-polarised, light settings) on 4 vCPUs (AMD EPYC), summing to 9.1 min.", "The learned potential PET-OMat, finite-difference Hessian to precondition DFT's relaxation (8 atoms): 9 s on 4 vCPUs (Intel Xeon).", "VASP, MS2 relaxation (8 atoms, 108 k-points, 4 steps): 2.6 min on 16 vCPUs (Intel Xeon).", "VASP, MS2 single point with band energies (8 atoms, 240 k-points, bands at 138 k-points): 3.9 min on 16 vCPUs (AMD EPYC).", "Together these used 2.4 vCPU-hours."]}}